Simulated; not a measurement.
{"formula": "YMg6Cu6", "space_group": "Immm", "property": "optical response and colour of a metal", "method": {"name": "r²SCAN", "program": "dft", "known_error": "In our tests on 21 metals, its reflectance near 633 nm missed the measured one by 4 percentage points in the median, but by 19 to 28 in copper, TiN and AuAl₂, and in an earlier test by 38 in VN."}, "notes": ["The spectrum is that of independent particles, without local fields or spin–orbit coupling. The free electrons' damping isn't calculated, but taken as 0.1 eV. The transitions between bands are smeared by 0.1 eV, and their lifetimes, which would smooth peaks and dips, are left out.", "A reflectance is a flat surface's at normal incidence, and the colour is that of its mirror reflection in daylight. They and ε are means over polarisations. The film is free-standing and has that mean ε, and the sunlight is AM1.5G. The sphere is far smaller than the wavelength, and a value for a range is a mean over photon energy. The dip is the lowest clear local minimum from 390 to 750 nm, and its place is only rough.", "r²SCAN puts the filled d bands of Cu too high, so any transitions from them begin too low, in a true metal by some tenths of an eV.", "The lowest plasmon is taken as the first energy at which ε₁ rises through zero with an ε₂ under 2, or under 5 if that zero is sharp. The strongest peak of energy loss can lie far higher. Over 8 eV ε₁ often grazes zero, so the plasmon can be many eV wide, and another zero could have counted. Its energy hasn't been tested against measurement."], "values": {"unscreened_plasma_energy_of_free_electrons_eV": 4.71, "least_unscreened_plasma_energy_over_polarisations_eV": 4.27, "polarisation_of_plasmon_and_onset": "along a", "lowest_plasmon_eV": 11.9, "interband_onset_eV": null, "reflectance_percent": {"450 nm": 49, "550 nm": 69, "633 nm": 78, "650 nm": 79}, "permittivity_at_633_nm": {"ε1": -14, "ε2": 8.6}, "dip_in_reflectance": {"wavelength_nm": 440, "reflectance_percent": 48}, "interband_ε2": {"0.5 eV": 166, "0.75 eV": 82, "1 eV": 38, "1.25 eV": 20, "1.5 eV": 13, "2 eV": 8.0, "3 eV": 9.8, "5 eV": 4.0}, "plasmonic_quality_−ε1/ε2_at_633_nm": 1.7, "colour_CIELAB": {"L*": 87, "a*": 1, "b*": 17, "C*": 17}, "sunlight_absorbed_by_an_opaque_piece_percent": 23, "daylight_through_a_10_nm_film_percent": 41, "width_of_hyperbolic_range_eV": 0.0, "absorption_of_a_small_sphere_in_water_um2_per_um3": {"400 to 700 nm": 25, "700 to 1350 nm": 2.3}, "mean_interband_ε2_from_800_to_2500_nm": 53}, "structure": {"cell": {"a": 5.152, "b": 9.081, "c": 9.175}, "sites": [["Y", "2a", 0, 0, 0], ["Mg", "4g", 0, 0.3385, 0], ["Mg", "4i", 0, 0, 0.3473], ["Mg", "4j", 0.5, 0, 0.1908], ["Cu", "4h", 0, 0.2729, 0.5], ["Cu", "8k", 0.25, 0.25, 0.25]], "relaxed_in": "r²SCAN", "starting_structure": "a calculated one from the Alexandria database"}, "ground_state": {"method": "r²SCAN", "program": "dft", "energy_above_hull_meV_per_atom": 53, "magnetic_order": "none"}, "notes_on_the_results": {"notes": ["The free electrons' plasma energy is 4.71 eV (5.2 along a, 4.3 along b and 4.7 along c). The plasmon is given for light polarised along a, where the crystal conducts best. With the transitions between bands, the lowest plasmon lies at 11.90 eV, where that polarisation's ε₁ rises through zero and ε₂, with the free electrons' part, is 0.76.", "Up to 8 eV, the mean ε₂ of the transitions between bands has a local peak of 10 at 3.2 eV. For light polarised along a, the ε₂ of the transitions between bands is already over 1 at 0.3 eV, the lowest energy that is looked at, so no onset is given. A clear window, in which it stays under 1 just above the plasmon, is looked for only where the plasmon lies under 5 eV.", "At 633 nm, depending on the polarisation, it reflects 76% along a, 84% along b and 75% along c, a contrast of 9 points.", "Between 0.5 and 5 eV, a small sphere of it in water absorbs with its most prominent peak at 2.64 eV, where its cross-section for each volume is 38 μm² per μm³ and ε is −3.4 + 6.2i for the polarisation that absorbs most. By 5 eV that cross-section has risen further, to 133. The sphere's plasmon needs ε₁ near −3.5 and a small ε₂."]}, "run_times": {"this_property": ["r²SCAN single point with independent-particle optics (13 atoms, 320 k-points, 80-point k-mesh for the optics, 165 bands, k·p interpolation between the k-points): 2.7 min on 4 vCPUs (Intel Xeon)."]}}